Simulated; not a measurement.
{"material": "amorphous Hf₀.₇Si₀.₃O₁.₇₁N₀.₁₉ on 4H-SiC", "family": "amorphous insulators on GaN and silicon carbide", "design": {"channel": "4H-SiC", "host": "Hf", "guest": "Si", "share": 0.3, "nitrogen": 0.1}, "what": "one periodic stack of amorphous Hf₀.₇Si₀.₃O₁.₇₁N₀.₁₉ and 4H-SiC(0001), with two interfaces", "formula": "Hf24C120H24N8O68Si130", "method": "Quenched from the melt with the learned potential PET-MAD, and partly relaxed in r²SCAN with the channel's inner planes held. The barriers use this stack's line-up, HSE06 edges for the channel, and dielectric-dependent PBE0 edges for the vibrating glass. The channel is two mirrored halves, whose backs are capped with hydrogen and face each other across a gap.", "check_against_measurements": {"summary": "Barriers for holes were compared with 18 photoemission values from three groups, mostly of simple oxides on GaN. A change of insulator within one group's values was 0.63 eV off, against 1.03 eV for predicting no change, but among the metal oxides alone it was hardly better than predicting no change. Barriers for electrons failed the same check (1.6 eV off, no better than no change), and oxynitrides, the interface's own dipole and the other properties are unchecked.", "properties": {"barrier for holes": {"bar": "missed, with an error in a change of 0.63 eV, where 0.5 was allowed and predicting no change gives 1.03", "least_change_taken_as_resolved": "0.65 eV"}}, "failed": {"barrier for electrons": "an error in a change of 1.63 eV, against a bar of 0.50 and 1.60 for predicting no change"}}, "known_limit": "Against 12 measured cases on GaN and SiC, ten of this method's conduction edges were within about 0.8 eV, as often high as low. MgO's was about 3 eV too low, and that of an oxide of Al and Ti 1.5 eV too high. So a change in the barrier for electrons between insulators was no better than predicting none.", "caveats": ["By our own rule, a cell is partly crystallised if its cations' strongest Bragg peak is over half a perfect crystal's. Glassy ones have 0.15 to 0.4 of it, and some lie between.", "The hybrid's gaps of these glasses can miss those of real films by about 2 eV either way. Silica's is 9.9 eV against a measured 8.9 (Afanas'ev and Stesmans, 2000), and MgO's barriers on GaN are 2.3 eV for holes and 0.1 for electrons, against a measured 1.2 and 2.8 (Supardan and colleagues, 2019)."], "against_photoemission": "This very pair wasn't compared. In the check's HfO₂ on 4H-SiC, the insulator's conduction edge over the channel's valence edge is 0.23 eV above one group's measured value, and the barrier for holes is 0.57 eV above one group's measured value. Nitrogen moves the valence edge, and this design may miss by another amount.", "quench_ps": 13.8, "partly_crystallised": false, "strongest_bragg_peak_of_the_cations": 0.216, "barriers_ev": {"electrons": 1.445, "holes": 1.549}, "r2scan_gap_at_one_k_point_ev": 2.077, "largest_force_left_ev_angstrom": 0.114, "structure_from_learned_potential": {"lattice_angstrom": [[9.228, 5.328, 0.0], [-9.228, 5.328, 0.0], [0.0, 0.0, 45.741]], "sites_fractional": [["Si", 0.0044, 0.5052, 0.5998], ["Si", 0.1721, 0.8381, 0.5996], ["Si", 0.0057, 0.005, 0.5989], ["Si", 0.1672, 0.3372, 0.5973], ["Si", 0.3417, 0.6733, 0.5989], ["Si", 0.335, 0.1696, 0.5988], ["Si", 0.5028, 0.5032, 0.5973], ["Si", 0.6714, 0.8382, 0.5981], ["Si", 0.504, 0.0029, 0.5995], ["Si", 0.6684, 0.3328, 0.599], ["Si", 0.8376, 0.6711, 0.5999], ["Si", 0.8323, 0.1693, 0.599], ["C", 0.1717, 0.6712, 0.5861], ["C", 0.3364, 0.0036, 0.5857], ["C", 0.1702, 0.1711, 0.5846], ["C", 0.3359, 0.5041, 0.5847], ["C", 0.5046, 0.8381, 0.5846], ["C", 0.5023, 0.3353, 0.5856], ["C", 0.6706, 0.6693, 0.5851], ["C", 0.8384, 0.005, 0.5857], ["C", 0.6675, 0.1682, 0.5843], ["C", 0.8354, 0.5025, 0.5864], ["C", 0.0042, 0.8361, 0.5858], ["C", 1.0, 0.3364, 0.5857], ["Si", 0.1675, 0.6676, 0.5444], ["Si", 0.3337, 0.0005, 0.5443], ["Si", 0.1672, 0.1671, 0.5437], ["Si", 0.3338, 0.501, 0.5437], ["Si", 0.5007, 0.8344, 0.5439], ["Si", 0.5003, 0.3332, 0.544], ["Si", 0.6675, 0.667, 0.5439], ["Si", 0.8341, 0.0011, 0.5442], ["Si", 0.6665, 0.1665, 0.5438], ["Si", 0.8336, 0.5003, 0.5445], ["Si", 0.0007, 0.8335, 0.5443], ["Si", 0.9994, 0.3338, 0.5442], ["C", 0.1667, 0.5, 0.5304], ["C", 0.3333, 0.8333, 0.5304], ["C", 0.1667, 1.0, 0.5304], ["C", 0.3333, 0.3333, 0.5304], ["C", 0.5, 0.6667, 0.5304], ["C", 0.5, 0.1667, 0.5304], ["C", 0.6667, 0.5, 0.5304], ["C", 0.8333, 0.8333, 0.5304], ["C", 0.6667, 1.0, 0.5304], ["C", 0.8333, 0.3333, 0.5304], ["C", 0.0, 0.6667, 0.5304], ["C", 0.0, 0.1667, 0.5304], ["Si", 0.1667, 0.5, 0.489], ["Si", 0.3333, 0.8333, 0.489], ["Si", 0.1667, 1.0, 0.489], ["Si", 0.3333, 0.3333, 0.489], ["Si", 0.5, 0.6667, 0.489], ["Si", 0.5, 0.1667, 0.489], ["Si", 0.6667, 0.5, 0.489], ["Si", 0.8333, 0.8333, 0.489], ["Si", 0.6667, 1.0, 0.489], ["Si", 0.8333, 0.3333, 0.489], ["Si", 0.0, 0.6667, 0.489], ["Si", 0.0, 0.1667, 0.489], ["C", 0.1667, 0.6667, 0.4752], ["C", 0.3333, 0.0, 0.4752], ["C", 0.1667, 0.1667, 0.4752], ["C", 0.3333, 0.5, 0.4752], ["C", 0.5, 0.8333, 0.4752], ["C", 0.5, 0.3333, 0.4752], ["C", 0.6667, 0.6667, 0.4752], ["C", 0.8333, 0.0, 0.4752], ["C", 0.6667, 0.1667, 0.4752], ["C", 0.8333, 0.5, 0.4752], ["C", 0.0, 0.8333, 0.4752], ["C", 0.0, 0.3333, 0.4752], ["Si", 0.1667, 0.6667, 0.434], ["Si", 0.3333, 0.0, 0.434], ["Si", 0.1667, 0.1667, 0.434], ["Si", 0.3333, 0.5, 0.434], ["Si", 0.5, 0.8333, 0.434], ["Si", 0.5, 0.3333, 0.434], ["Si", 0.6667, 0.6667, 0.434], ["Si", 0.8333, 0.0, 0.434], ["Si", 0.6667, 0.1667, 0.434], ["Si", 0.8333, 0.5, 0.434], ["Si", 0.0, 0.8333, 0.434], ["Si", 0.0, 0.3333, 0.434], ["C", 1.0, 0.5, 0.4203], ["C", 0.1667, 0.8333, 0.4203], ["C", 0.0, 0.0, 0.4203], ["C", 0.1667, 0.3333, 0.4203], ["C", 0.3333, 0.6667, 0.4203], ["C", 0.3333, 0.1667, 0.4203], ["C", 0.5, 0.5, 0.4203], ["C", 0.6667, 0.8333, 0.4203], ["C", 0.5, 1.0, 0.4203], ["C", 0.6667, 0.3333, 0.4203], ["C", 0.8333, 0.6667, 0.4203], ["C", 0.8333, 0.1667, 0.4203], ["Si", 1.0, 0.5, 0.3789], ["Si", 0.1667, 0.8333, 0.3789], ["Si", 0.0, 0.0, 0.3789], ["Si", 0.1667, 0.3333, 0.3789], ["Si", 0.3333, 0.6667, 0.3789], ["Si", 0.3333, 0.1667, 0.3789], ["Si", 0.5, 0.5, 0.3789], ["Si", 0.6667, 0.8333, 0.3789], ["Si", 0.5, 1.0, 0.3789], ["Si", 0.6667, 0.3333, 0.3789], ["Si", 0.8333, 0.6667, 0.3789], ["Si", 0.8333, 0.1667, 0.3789], ["C", 0.1667, 0.6667, 0.3651], ["C", 0.3333, 0.0, 0.3651], ["C", 0.1667, 0.1667, 0.3651], ["C", 0.3333, 0.5, 0.3651], ["C", 0.5, 0.8333, 0.3651], ["C", 0.5, 0.3333, 0.3651], ["C", 0.6667, 0.6667, 0.3651], ["C", 0.8333, 0.0, 0.3651], ["C", 0.6667, 0.1667, 0.3651], ["C", 0.8333, 0.5, 0.3651], ["C", 0.0, 0.8333, 0.3651], ["C", 0.0, 0.3333, 0.3651], ["H", 0.1667, 0.6667, 0.3418], ["H", 0.3333, 0.0, 0.3418], ["H", 0.1667, 0.1667, 0.3418], ["H", 0.3333, 0.5, 0.3418], ["H", 0.5, 0.8333, 0.3418], ["H", 0.5, 0.3333, 0.3418], ["H", 0.6667, 0.6667, 0.3418], ["H", 0.8333, 0.0, 0.3418], ["H", 0.6667, 0.1667, 0.3418], ["H", 0.8333, 0.5, 0.3418], ["H", 0.0, 0.8333, 0.3418], ["H", 0.0, 0.3333, 0.3418], ["Si", 0.9936, 0.5023, 0.9989], ["Si", 0.1619, 0.834, 0.9996], ["Si", 0.9935, 0.0008, 0.9989], ["Si", 0.1609, 0.3347, 0.0004], ["Si", 0.3287, 0.6711, 0.9993], ["Si", 0.3239, 0.1663, 0.9999], ["Si", 0.4984, 0.5035, 0.0071], ["Si", 0.6607, 0.8357, 0.0002], ["Si", 0.4937, 0.0015, 0.9993], ["Si", 0.6692, 0.3354, 0.9992], ["Si", 0.8241, 0.6648, 0.998], ["Si", 0.8283, 0.1634, 0.9998], ["C", 0.1613, 0.6668, 0.0135], ["C", 0.3277, 0.0019, 0.0137], ["C", 0.1618, 0.1683, 0.0141], ["C", 0.3302, 0.5029, 0.0133], ["C", 0.4944, 0.835, 0.0134], ["C", 0.4979, 0.3335, 0.0117], ["C", 0.6631, 0.6703, 0.0145], ["C", 0.8286, 0.9995, 0.0143], ["C", 0.6631, 0.1674, 0.0135], ["C", 0.8295, 0.5011, 0.0137], ["C", 0.994, 0.8326, 0.0123], ["C", 0.9943, 0.3349, 0.0128], ["Si", 0.1654, 0.6669, 0.0548], ["Si", 0.3318, 0.9999, 0.0549], ["Si", 0.1652, 0.166, 0.055], ["Si", 0.3326, 0.5009, 0.0556], ["Si", 0.499, 0.8342, 0.0547], ["Si", 0.5, 0.3326, 0.0553], ["Si", 0.667, 0.6681, 0.0559], ["Si", 0.8327, 0.0002, 0.055], ["Si", 0.6666, 0.1668, 0.0548], ["Si", 0.8335, 0.5002, 0.0548], ["Si", 0.9991, 0.8331, 0.0541], ["Si", 0.9984, 0.3333, 0.0546], ["C", 0.1667, 0.5, 0.0687], ["C", 0.3333, 0.8333, 0.0687], ["C", 0.1667, 1.0, 0.0687], ["C", 0.3333, 0.3333, 0.0687], ["C", 0.5, 0.6667, 0.0687], ["C", 0.5, 0.1667, 0.0687], ["C", 0.6667, 0.5, 0.0687], ["C", 0.8333, 0.8333, 0.0687], ["C", 0.6667, 1.0, 0.0687], ["C", 0.8333, 0.3333, 0.0687], ["C", 0.0, 0.6667, 0.0687], ["C", 0.0, 0.1667, 0.0687], ["Si", 0.1667, 0.5, 0.1101], ["Si", 0.3333, 0.8333, 0.1101], ["Si", 0.1667, 1.0, 0.1101], ["Si", 0.3333, 0.3333, 0.1101], ["Si", 0.5, 0.6667, 0.1101], ["Si", 0.5, 0.1667, 0.1101], ["Si", 0.6667, 0.5, 0.1101], ["Si", 0.8333, 0.8333, 0.1101], ["Si", 0.6667, 1.0, 0.1101], ["Si", 0.8333, 0.3333, 0.1101], ["Si", 0.0, 0.6667, 0.1101], ["Si", 0.0, 0.1667, 0.1101], ["C", 0.1667, 0.6667, 0.1239], ["C", 0.3333, 0.0, 0.1239], ["C", 0.1667, 0.1667, 0.1239], ["C", 0.3333, 0.5, 0.1239], ["C", 0.5, 0.8333, 0.1239], ["C", 0.5, 0.3333, 0.1239], ["C", 0.6667, 0.6667, 0.1239], ["C", 0.8333, 0.0, 0.1239], ["C", 0.6667, 0.1667, 0.1239], ["C", 0.8333, 0.5, 0.1239], ["C", 0.0, 0.8333, 0.1239], ["C", 0.0, 0.3333, 0.1239], ["Si", 0.1667, 0.6667, 0.1652], ["Si", 0.3333, 0.0, 0.1652], ["Si", 0.1667, 0.1667, 0.1652], ["Si", 0.3333, 0.5, 0.1652], ["Si", 0.5, 0.8333, 0.1652], ["Si", 0.5, 0.3333, 0.1652], ["Si", 0.6667, 0.6667, 0.1652], ["Si", 0.8333, 0.0, 0.1652], ["Si", 0.6667, 0.1667, 0.1652], ["Si", 0.8333, 0.5, 0.1652], ["Si", 0.0, 0.8333, 0.1652], ["Si", 0.0, 0.3333, 0.1652], ["C", 1.0, 0.5, 0.1788], ["C", 0.1667, 0.8333, 0.1788], ["C", 0.0, 0.0, 0.1788], ["C", 0.1667, 0.3333, 0.1788], ["C", 0.3333, 0.6667, 0.1788], ["C", 0.3333, 0.1667, 0.1788], ["C", 0.5, 0.5, 0.1788], ["C", 0.6667, 0.8333, 0.1788], ["C", 0.5, 1.0, 0.1788], ["C", 0.6667, 0.3333, 0.1788], ["C", 0.8333, 0.6667, 0.1788], ["C", 0.8333, 0.1667, 0.1788], ["Si", 1.0, 0.5, 0.2202], ["Si", 0.1667, 0.8333, 0.2202], ["Si", 0.0, 0.0, 0.2202], ["Si", 0.1667, 0.3333, 0.2202], ["Si", 0.3333, 0.6667, 0.2202], ["Si", 0.3333, 0.1667, 0.2202], ["Si", 0.5, 0.5, 0.2202], ["Si", 0.6667, 0.8333, 0.2202], ["Si", 0.5, 1.0, 0.2202], ["Si", 0.6667, 0.3333, 0.2202], ["Si", 0.8333, 0.6667, 0.2202], ["Si", 0.8333, 0.1667, 0.2202], ["C", 0.1667, 0.6667, 0.234], ["C", 0.3333, 0.0, 0.234], ["C", 0.1667, 0.1667, 0.234], ["C", 0.3333, 0.5, 0.234], ["C", 0.5, 0.8333, 0.234], ["C", 0.5, 0.3333, 0.234], ["C", 0.6667, 0.6667, 0.234], ["C", 0.8333, 0.0, 0.234], ["C", 0.6667, 0.1667, 0.234], ["C", 0.8333, 0.5, 0.234], ["C", 0.0, 0.8333, 0.234], ["C", 0.0, 0.3333, 0.234], ["H", 0.1667, 0.6667, 0.2574], ["H", 0.3333, 0.0, 0.2574], ["H", 0.1667, 0.1667, 0.2574], ["H", 0.3333, 0.5, 0.2574], ["H", 0.5, 0.8333, 0.2574], ["H", 0.5, 0.3333, 0.2574], ["H", 0.6667, 0.6667, 0.2574], ["H", 0.8333, 0.0, 0.2574], ["H", 0.6667, 0.1667, 0.2574], ["H", 0.8333, 0.5, 0.2574], ["H", 0.0, 0.8333, 0.2574], ["H", 0.0, 0.3333, 0.2574], ["Hf", 0.8246, 0.1643, 0.8803], ["O", 0.6736, 0.8309, 0.6333], ["O", 0.687, 0.0168, 0.9106], ["O", 0.1902, 0.8528, 0.6363], ["O", 0.1678, 0.0309, 0.9133], ["Hf", 0.3135, 0.3402, 0.6574], ["Hf", 0.1394, 0.2253, 0.8708], ["N", 0.7892, 0.64, 0.9624], ["O", 0.2428, 0.4346, 0.8601], ["O", 0.7829, 0.103, 0.7813], ["O", 0.476, 0.6247, 0.8939], ["O", 0.8671, 0.7795, 0.859], ["Si", 0.306, 0.5047, 0.8918], ["O", 0.6692, 0.486, 0.8964], ["O", 0.4639, 0.3074, 0.7344], ["O", 0.7031, 0.6599, 0.6828], ["Si", 0.8561, 0.6864, 0.6713], ["O", 0.4796, 0.5676, 0.7411], ["O", 0.6347, 0.3782, 0.8368], ["O", 0.1579, 0.8713, 0.8023], ["O", 0.7304, 0.3184, 0.786], ["O", 0.5398, 0.4499, 0.7864], ["O", 0.6627, 0.3094, 0.6348], ["O", 0.1645, 0.3435, 0.9653], ["O", 0.6065, 0.603, 0.8365], ["Hf", 0.3558, 0.8377, 0.6643], ["O", 0.17, 0.3435, 0.6332], ["O", 0.1234, 0.0278, 0.8547], ["O", 0.6929, 0.9222, 0.8402], ["O", 0.3806, 0.5066, 0.6833], ["O", 0.8988, 0.567, 0.6816], ["Hf", 0.3265, 0.0154, 0.9372], ["Si", 0.5506, 0.471, 0.7508], ["Hf", 0.1526, 0.9922, 0.6635], ["O", 0.8818, 0.1301, 0.7082], ["Hf", 0.9727, 0.7728, 0.8245], ["O", 0.845, 0.6776, 0.6354], ["Si", 0.2978, 0.1057, 0.8458], ["O", 0.1997, 0.5551, 0.9062], ["O", 0.265, 0.9916, 0.7523], ["Hf", 0.1412, 0.1907, 0.9376], ["N", 0.5131, 0.0108, 0.6373], ["Hf", 0.1653, 0.0497, 0.7837], ["O", 0.3348, 0.7711, 0.7363], ["O", 0.3103, 0.1657, 0.9634], ["Hf", 0.8123, 0.9557, 0.9366], ["O", 0.6598, 0.8353, 0.9649], ["O", 0.8151, 0.5978, 0.8039], ["Hf", 0.2605, 0.8045, 0.772], ["Hf", 0.3451, 0.6086, 0.7191], ["Hf", 0.6573, 0.6522, 0.8783], ["N", 0.4863, 0.0123, 0.9624], ["Hf", 0.085, 0.2225, 0.7202], ["O", 0.3747, 0.2483, 0.8666], ["Hf", 0.8554, 0.4952, 0.7628], ["O", 0.3076, 0.167, 0.8125], ["N", 0.9649, 0.1957, 0.8452], ["O", 0.183, 0.6473, 0.6818], ["O", 0.0987, 0.7621, 0.8604], ["Hf", 0.5844, 0.275, 0.8745], ["O", 0.327, 0.1756, 0.6353], ["Hf", 0.4294, 0.1119, 0.7256], ["O", 0.3642, 0.6904, 0.6345], ["Hf", 0.8564, 0.0463, 0.8155], ["O", 0.9873, 0.5135, 0.9621], ["Si", 0.8344, 0.2524, 0.7034], ["O", 0.8095, 0.1712, 0.6347], ["O", 0.3123, 0.6663, 0.964], ["N", 0.9833, 0.1427, 0.9052], ["O", 0.2727, 0.3521, 0.9086], ["O", 0.3648, 0.7643, 0.8595], ["Si", 0.6635, 0.1656, 0.6486], ["O", 0.4845, 0.7876, 0.6878], ["N", 0.3669, 0.0013, 0.8542], ["O", 0.1749, 0.836, 0.9632], ["O", 0.8145, 0.1484, 0.9637], ["N", 0.9892, 0.015, 0.9621], ["O", 0.6798, 0.1861, 0.6845], ["O", 0.9587, 0.9368, 0.8023], ["O", 0.4935, 0.4992, 0.6337], ["O", 0.8108, 0.8074, 0.9087], ["Si", 0.727, 0.1977, 0.7637], ["O", 0.0274, 0.0106, 0.6339], ["Hf", 0.6577, 0.1526, 0.9381], ["O", 0.9863, 0.8399, 0.6832], ["O", 0.7219, 0.545, 0.7429], ["Hf", 0.0114, 0.848, 0.8938], ["O", 0.4954, 0.1563, 0.9129], ["O", 0.2656, 0.8432, 0.9068], ["O", 0.0639, 0.6278, 0.7703], ["O", 0.7801, 0.3071, 0.9025], ["Hf", 0.5562, 0.6833, 0.6622], ["Hf", 0.5103, 0.9344, 0.8368], ["O", 0.1693, 0.4247, 0.7277], ["Si", 0.639, 0.5001, 0.8158], ["O", 0.0147, 0.5178, 0.6351], ["Hf", 0.1628, 0.6565, 0.9367], ["O", 0.1959, 0.1795, 0.6879], ["O", 0.0966, 0.1458, 0.7572], ["O", 0.3319, 0.9966, 0.6879], ["O", 0.6535, 0.1434, 0.8552], ["N", 0.83, 0.3191, 0.7364], ["O", 0.9674, 0.3692, 0.6829], ["Hf", 0.8019, 0.5167, 0.9345], ["O", 0.5704, 0.0908, 0.7479], ["Si", 0.0219, 0.5301, 0.6705], ["Si", 0.2705, 0.8349, 0.8705], ["O", 0.6834, 0.3329, 0.9627], ["O", 0.4276, 0.8702, 0.7982], ["O", 0.9872, 0.6712, 0.9151]]}, "structure_after_r2scan": {"lattice_angstrom": [[9.228, 5.328, 0.0], [-9.228, 5.328, 0.0], [0.0, 0.0, 45.741]], "sites_fractional": [["Si", 0.0037, 0.5015, 0.5999], ["Si", 0.1721, 0.8347, 0.5994], ["Si", 0.0058, 0.0016, 0.5992], ["Si", 0.1671, 0.3342, 0.5976], ["Si", 0.3414, 0.6696, 0.5989], ["Si", 0.3353, 0.1665, 0.5986], ["Si", 0.5033, 0.5004, 0.5974], ["Si", 0.6714, 0.8352, 0.5985], ["Si", 0.5039, 0.9997, 0.6001], ["Si", 0.6686, 0.3297, 0.5995], ["Si", 0.8376, 0.6682, 0.5999], ["Si", 0.8326, 0.1665, 0.5994], ["C", 0.1711, 0.6676, 0.5863], ["C", 0.3366, 0.0007, 0.5858], ["C", 0.1699, 0.1684, 0.5848], ["C", 0.3359, 0.501, 0.5849], ["C", 0.5045, 0.8353, 0.5849], ["C", 0.5032, 0.3329, 0.5858], ["C", 0.6708, 0.6671, 0.5853], ["C", 0.8385, 0.0025, 0.5861], ["C", 0.6678, 0.1657, 0.5846], ["C", 0.8352, 0.4998, 0.5867], ["C", 0.004, 0.8332, 0.5859], ["C", 0.0001, 0.3337, 0.5859], ["Si", 0.1674, 0.667, 0.5445], ["Si", 0.334, 0.0001, 0.5443], ["Si", 0.1671, 0.1667, 0.5439], ["Si", 0.3337, 0.5005, 0.5438], ["Si", 0.5008, 0.8341, 0.544], ["Si", 0.5006, 0.3329, 0.5441], ["Si", 0.6675, 0.6666, 0.5441], ["Si", 0.8342, 0.0007, 0.5444], ["Si", 0.6665, 0.1661, 0.544], ["Si", 0.8334, 0.4997, 0.5447], ["Si", 0.0007, 0.8331, 0.5444], ["Si", 0.9994, 0.3331, 0.5443], ["C", 0.1667, 0.5, 0.5304], ["C", 0.3333, 0.8333, 0.5304], ["C", 0.1667, 1.0, 0.5304], ["C", 0.3333, 0.3333, 0.5304], ["C", 0.5, 0.6667, 0.5304], ["C", 0.5, 0.1667, 0.5304], ["C", 0.6667, 0.5, 0.5304], ["C", 0.8333, 0.8333, 0.5304], ["C", 0.6667, 1.0, 0.5304], ["C", 0.8333, 0.3333, 0.5304], ["C", 0.0, 0.6667, 0.5304], ["C", 0.0, 0.1667, 0.5304], ["Si", 0.1667, 0.5, 0.489], ["Si", 0.3333, 0.8333, 0.489], ["Si", 0.1667, 1.0, 0.489], ["Si", 0.3333, 0.3333, 0.489], ["Si", 0.5, 0.6667, 0.489], ["Si", 0.5, 0.1667, 0.489], ["Si", 0.6667, 0.5, 0.489], ["Si", 0.8333, 0.8333, 0.489], ["Si", 0.6667, 1.0, 0.489], ["Si", 0.8333, 0.3333, 0.489], ["Si", 0.0, 0.6667, 0.489], ["Si", 0.0, 0.1667, 0.489], ["C", 0.1667, 0.6667, 0.4752], ["C", 0.3333, 0.0, 0.4752], ["C", 0.1667, 0.1667, 0.4752], ["C", 0.3333, 0.5, 0.4752], ["C", 0.5, 0.8333, 0.4752], ["C", 0.5, 0.3333, 0.4752], ["C", 0.6667, 0.6667, 0.4752], ["C", 0.8333, 0.0, 0.4752], ["C", 0.6667, 0.1667, 0.4752], ["C", 0.8333, 0.5, 0.4752], ["C", 0.0, 0.8333, 0.4752], ["C", 0.0, 0.3333, 0.4752], ["Si", 0.1667, 0.6667, 0.434], ["Si", 0.3333, 0.0, 0.434], ["Si", 0.1667, 0.1667, 0.434], ["Si", 0.3333, 0.5, 0.434], ["Si", 0.5, 0.8333, 0.434], ["Si", 0.5, 0.3333, 0.434], ["Si", 0.6667, 0.6667, 0.434], ["Si", 0.8333, 0.0, 0.434], ["Si", 0.6667, 0.1667, 0.434], ["Si", 0.8333, 0.5, 0.434], ["Si", 0.0, 0.8333, 0.434], ["Si", 0.0, 0.3333, 0.434], ["C", 1.0, 0.5, 0.4203], ["C", 0.1667, 0.8333, 0.4203], ["C", 0.0, 0.0, 0.4203], ["C", 0.1667, 0.3333, 0.4203], ["C", 0.3333, 0.6667, 0.4203], ["C", 0.3333, 0.1667, 0.4203], ["C", 0.5, 0.5, 0.4203], ["C", 0.6667, 0.8333, 0.4203], ["C", 0.5, 1.0, 0.4203], ["C", 0.6667, 0.3333, 0.4203], ["C", 0.8333, 0.6667, 0.4203], ["C", 0.8333, 0.1667, 0.4203], ["Si", 1.0, 0.5, 0.3789], ["Si", 0.1667, 0.8333, 0.3789], ["Si", 0.0, 0.0, 0.3789], ["Si", 0.1667, 0.3333, 0.3789], ["Si", 0.3333, 0.6667, 0.3789], ["Si", 0.3333, 0.1667, 0.3789], ["Si", 0.5, 0.5, 0.3789], ["Si", 0.6667, 0.8333, 0.3789], ["Si", 0.5, 1.0, 0.3789], ["Si", 0.6667, 0.3333, 0.3789], ["Si", 0.8333, 0.6667, 0.3789], ["Si", 0.8333, 0.1667, 0.3789], ["C", 0.1667, 0.6667, 0.3651], ["C", 0.3333, 0.0, 0.3651], ["C", 0.1667, 0.1667, 0.3651], ["C", 0.3333, 0.5, 0.3651], ["C", 0.5, 0.8333, 0.3651], ["C", 0.5, 0.3333, 0.3651], ["C", 0.6667, 0.6667, 0.3651], ["C", 0.8333, 0.0, 0.3651], ["C", 0.6667, 0.1667, 0.3651], ["C", 0.8333, 0.5, 0.3651], ["C", 0.0, 0.8333, 0.3651], ["C", 0.0, 0.3333, 0.3651], ["H", 0.1667, 0.6667, 0.3418], ["H", 0.3333, 0.0, 0.3418], ["H", 0.1667, 0.1667, 0.3418], ["H", 0.3333, 0.5, 0.3418], ["H", 0.5, 0.8333, 0.3418], ["H", 0.5, 0.3333, 0.3418], ["H", 0.6667, 0.6667, 0.3418], ["H", 0.8333, 0.0, 0.3418], ["H", 0.6667, 0.1667, 0.3418], ["H", 0.8333, 0.5, 0.3418], ["H", 0.0, 0.8333, 0.3418], ["H", 0.0, 0.3333, 0.3418], ["Si", 0.9955, 0.4996, 0.9992], ["Si", 0.1639, 0.831, 0.9994], ["Si", 0.9936, 0.9977, 0.9991], ["Si", 0.1623, 0.3318, 0.0004], ["Si", 0.3303, 0.668, 0.9999], ["Si", 0.3245, 0.1628, 0.9999], ["Si", 0.4991, 0.5011, 0.0066], ["Si", 0.6615, 0.8333, 0.0003], ["Si", 0.4957, 0.9993, 0.9991], ["Si", 0.6701, 0.3316, 0.9989], ["Si", 0.8258, 0.6632, 0.9978], ["Si", 0.8297, 0.1613, 0.0001], ["C", 0.1625, 0.6644, 0.0137], ["C", 0.3291, 0.9994, 0.0136], ["C", 0.1626, 0.1656, 0.0141], ["C", 0.3311, 0.4999, 0.0136], ["C", 0.4958, 0.8329, 0.0137], ["C", 0.4987, 0.3311, 0.0115], ["C", 0.6641, 0.6677, 0.0144], ["C", 0.8291, 0.9972, 0.0146], ["C", 0.6644, 0.1653, 0.0137], ["C", 0.8303, 0.499, 0.0134], ["C", 0.9961, 0.8304, 0.0123], ["C", 0.9959, 0.3327, 0.013], ["Si", 0.1655, 0.6665, 0.0548], ["Si", 0.3319, 0.9994, 0.0547], ["Si", 0.1651, 0.1654, 0.0549], ["Si", 0.3329, 0.5004, 0.0556], ["Si", 0.4993, 0.8339, 0.0547], ["Si", 0.5001, 0.3324, 0.0552], ["Si", 0.6669, 0.6676, 0.0557], ["Si", 0.8326, 0.9997, 0.0551], ["Si", 0.6667, 0.1664, 0.0547], ["Si", 0.8335, 0.4998, 0.0546], ["Si", 0.9994, 0.8325, 0.054], ["Si", 0.9986, 0.3329, 0.0546], ["C", 0.1667, 0.5, 0.0687], ["C", 0.3333, 0.8333, 0.0687], ["C", 0.1667, 1.0, 0.0687], ["C", 0.3333, 0.3333, 0.0687], ["C", 0.5, 0.6667, 0.0687], ["C", 0.5, 0.1667, 0.0687], ["C", 0.6667, 0.5, 0.0687], ["C", 0.8333, 0.8333, 0.0687], ["C", 0.6667, 1.0, 0.0687], ["C", 0.8333, 0.3333, 0.0687], ["C", 0.0, 0.6667, 0.0687], ["C", 0.0, 0.1667, 0.0687], ["Si", 0.1667, 0.5, 0.1101], ["Si", 0.3333, 0.8333, 0.1101], ["Si", 0.1667, 1.0, 0.1101], ["Si", 0.3333, 0.3333, 0.1101], ["Si", 0.5, 0.6667, 0.1101], ["Si", 0.5, 0.1667, 0.1101], ["Si", 0.6667, 0.5, 0.1101], ["Si", 0.8333, 0.8333, 0.1101], ["Si", 0.6667, 1.0, 0.1101], ["Si", 0.8333, 0.3333, 0.1101], ["Si", 0.0, 0.6667, 0.1101], ["Si", 0.0, 0.1667, 0.1101], ["C", 0.1667, 0.6667, 0.1239], ["C", 0.3333, 0.0, 0.1239], ["C", 0.1667, 0.1667, 0.1239], ["C", 0.3333, 0.5, 0.1239], ["C", 0.5, 0.8333, 0.1239], ["C", 0.5, 0.3333, 0.1239], ["C", 0.6667, 0.6667, 0.1239], ["C", 0.8333, 0.0, 0.1239], ["C", 0.6667, 0.1667, 0.1239], ["C", 0.8333, 0.5, 0.1239], ["C", 0.0, 0.8333, 0.1239], ["C", 0.0, 0.3333, 0.1239], ["Si", 0.1667, 0.6667, 0.1652], ["Si", 0.3333, 0.0, 0.1652], ["Si", 0.1667, 0.1667, 0.1652], ["Si", 0.3333, 0.5, 0.1652], ["Si", 0.5, 0.8333, 0.1652], ["Si", 0.5, 0.3333, 0.1652], ["Si", 0.6667, 0.6667, 0.1652], ["Si", 0.8333, 0.0, 0.1652], ["Si", 0.6667, 0.1667, 0.1652], ["Si", 0.8333, 0.5, 0.1652], ["Si", 0.0, 0.8333, 0.1652], ["Si", 0.0, 0.3333, 0.1652], ["C", 1.0, 0.5, 0.1788], ["C", 0.1667, 0.8333, 0.1788], ["C", 0.0, 0.0, 0.1788], ["C", 0.1667, 0.3333, 0.1788], ["C", 0.3333, 0.6667, 0.1788], ["C", 0.3333, 0.1667, 0.1788], ["C", 0.5, 0.5, 0.1788], ["C", 0.6667, 0.8333, 0.1788], ["C", 0.5, 1.0, 0.1788], ["C", 0.6667, 0.3333, 0.1788], ["C", 0.8333, 0.6667, 0.1788], ["C", 0.8333, 0.1667, 0.1788], ["Si", 1.0, 0.5, 0.2202], ["Si", 0.1667, 0.8333, 0.2202], ["Si", 0.0, 0.0, 0.2202], ["Si", 0.1667, 0.3333, 0.2202], ["Si", 0.3333, 0.6667, 0.2202], ["Si", 0.3333, 0.1667, 0.2202], ["Si", 0.5, 0.5, 0.2202], ["Si", 0.6667, 0.8333, 0.2202], ["Si", 0.5, 1.0, 0.2202], ["Si", 0.6667, 0.3333, 0.2202], ["Si", 0.8333, 0.6667, 0.2202], ["Si", 0.8333, 0.1667, 0.2202], ["C", 0.1667, 0.6667, 0.234], ["C", 0.3333, 0.0, 0.234], ["C", 0.1667, 0.1667, 0.234], ["C", 0.3333, 0.5, 0.234], ["C", 0.5, 0.8333, 0.234], ["C", 0.5, 0.3333, 0.234], ["C", 0.6667, 0.6667, 0.234], ["C", 0.8333, 0.0, 0.234], ["C", 0.6667, 0.1667, 0.234], ["C", 0.8333, 0.5, 0.234], ["C", 0.0, 0.8333, 0.234], ["C", 0.0, 0.3333, 0.234], ["H", 0.1667, 0.6667, 0.2574], ["H", 0.3333, 0.0, 0.2574], ["H", 0.1667, 0.1667, 0.2574], ["H", 0.3333, 0.5, 0.2574], ["H", 0.5, 0.8333, 0.2574], ["H", 0.5, 0.3333, 0.2574], ["H", 0.6667, 0.6667, 0.2574], ["H", 0.8333, 0.0, 0.2574], ["H", 0.6667, 0.1667, 0.2574], ["H", 0.8333, 0.5, 0.2574], ["H", 0.0, 0.8333, 0.2574], ["H", 0.0, 0.3333, 0.2574], ["Hf", 0.8249, 0.1326, 0.8781], ["O", 0.673, 0.8273, 0.6337], ["O", 0.6926, 0.9993, 0.9114], ["O", 0.1909, 0.8463, 0.6361], ["O", 0.1607, 0.0123, 0.9146], ["Hf", 0.3153, 0.333, 0.6569], ["Hf", 0.1506, 0.2121, 0.8714], ["N", 0.795, 0.6443, 0.9618], ["O", 0.2495, 0.422, 0.8611], ["O", 0.7837, 0.073, 0.7841], ["O", 0.4898, 0.6044, 0.894], ["O", 0.8791, 0.7359, 0.8559], ["Si", 0.3173, 0.4927, 0.8926], ["O", 0.6778, 0.4739, 0.8973], ["O", 0.464, 0.2816, 0.7354], ["O", 0.7048, 0.6587, 0.6834], ["Si", 0.8559, 0.681, 0.6713], ["O", 0.4893, 0.5476, 0.7412], ["O", 0.6298, 0.3753, 0.8389], ["O", 0.188, 0.8728, 0.8059], ["O", 0.7335, 0.2899, 0.7883], ["O", 0.5328, 0.4245, 0.7867], ["O", 0.6626, 0.3039, 0.6355], ["O", 0.1666, 0.3368, 0.9654], ["O", 0.6075, 0.6034, 0.8339], ["Hf", 0.3529, 0.8251, 0.6647], ["O", 0.1711, 0.3377, 0.6336], ["O", 0.1287, 0.0037, 0.857], ["O", 0.7144, 0.9237, 0.8478], ["O", 0.385, 0.4975, 0.6833], ["O", 0.8922, 0.5569, 0.6814], ["Hf", 0.3301, 0.0099, 0.9371], ["Si", 0.553, 0.4452, 0.7513], ["Hf", 0.1547, 0.9845, 0.6631], ["O", 0.8828, 0.1147, 0.7067], ["Hf", 0.9908, 0.733, 0.8214], ["O", 0.8443, 0.6744, 0.6355], ["Si", 0.3016, 0.0868, 0.8469], ["O", 0.2186, 0.5514, 0.9074], ["O", 0.28, 0.9707, 0.7546], ["Hf", 0.1405, 0.1805, 0.9383], ["N", 0.5128, 0.0046, 0.6381], ["Hf", 0.1741, 0.0321, 0.7846], ["O", 0.3139, 0.7258, 0.7401], ["O", 0.31, 0.1575, 0.9636], ["Hf", 0.8126, 0.9295, 0.9356], ["O", 0.6607, 0.8306, 0.965], ["O", 0.8047, 0.5713, 0.8028], ["Hf", 0.2696, 0.7869, 0.7763], ["Hf", 0.3509, 0.5856, 0.7204], ["Hf", 0.6694, 0.6359, 0.8761], ["N", 0.4905, 0.0098, 0.9623], ["Hf", 0.0832, 0.1983, 0.7202], ["O", 0.3753, 0.2268, 0.8683], ["Hf", 0.8564, 0.4698, 0.7666], ["O", 0.3034, 0.1562, 0.8146], ["N", 0.9772, 0.1698, 0.8439], ["O", 0.1767, 0.6401, 0.6814], ["O", 0.1152, 0.7367, 0.8595], ["Hf", 0.5958, 0.265, 0.8756], ["O", 0.3289, 0.1701, 0.6353], ["Hf", 0.4369, 0.0899, 0.7264], ["O", 0.3638, 0.6834, 0.6347], ["Hf", 0.865, 0.0121, 0.8169], ["O", 0.9908, 0.5099, 0.9625], ["Si", 0.8374, 0.2396, 0.7044], ["O", 0.8099, 0.1668, 0.6351], ["O", 0.3162, 0.6609, 0.9648], ["N", 0.9882, 0.1338, 0.9048], ["O", 0.2797, 0.3397, 0.9096], ["O", 0.3896, 0.7584, 0.8618], ["Si", 0.6634, 0.1594, 0.6492], ["O", 0.4782, 0.7741, 0.6892], ["N", 0.3756, 0.9847, 0.8541], ["O", 0.1796, 0.8292, 0.9632], ["O", 0.8184, 0.1469, 0.9643], ["N", 0.986, 0.0068, 0.9624], ["O", 0.6815, 0.1776, 0.6855], ["O", 0.9696, 0.9044, 0.8028], ["O", 0.4948, 0.4951, 0.6338], ["O", 0.8233, 0.7973, 0.9046], ["Si", 0.7337, 0.1711, 0.7655], ["O", 0.0283, 0.0043, 0.6344], ["Hf", 0.6665, 0.1428, 0.9374], ["O", 0.9898, 0.8325, 0.6834], ["O", 0.7241, 0.5114, 0.7443], ["Hf", 0.024, 0.8307, 0.891], ["O", 0.4991, 0.1447, 0.9127], ["O", 0.2706, 0.8343, 0.9067], ["O", 0.0553, 0.622, 0.7834], ["O", 0.7806, 0.2827, 0.9011], ["Hf", 0.5569, 0.6786, 0.6622], ["Hf", 0.526, 0.9268, 0.8378], ["O", 0.1765, 0.4007, 0.7284], ["Si", 0.6339, 0.4894, 0.8156], ["O", 0.0108, 0.5075, 0.6353], ["Hf", 0.1694, 0.649, 0.9368], ["O", 0.1988, 0.1709, 0.6874], ["O", 0.0963, 0.1133, 0.756], ["O", 0.3311, 0.9822, 0.6891], ["O", 0.6612, 0.1376, 0.8535], ["N", 0.84, 0.2963, 0.7391], ["O", 0.9667, 0.3637, 0.6844], ["Hf", 0.8084, 0.5138, 0.9356], ["O", 0.5784, 0.0676, 0.7488], ["Si", 0.0163, 0.5209, 0.6705], ["Si", 0.2843, 0.8194, 0.8709], ["O", 0.6875, 0.3281, 0.9625], ["O", 0.444, 0.8513, 0.7993], ["O", 0.9935, 0.6567, 0.9147]]}, "definitions": "The barrier for holes is the channel's valence edge less the insulator's, and that for electrons is the insulator's conduction edge less the channel's. By our own rule, the glass's valence edge passes over one filled level for every 20 anions, which in oxides usually puts it 0.2 to 0.7 eV under the highest, and with nitrogen can put it further. Its conduction edge passes over up to as many empty levels that are spread over fewer than ten atoms.", "run_times": ["r²SCAN and HSE06 on the channel's crystal (8 atoms): 8 s on 16 vCPUs (Intel Xeon).", "melt, quench and vibrations of the glass with PET-MAD, 6 runs (105 atoms): 1,782 to 2,301 s each on 4 vCPUs (AMD EPYC).", "r²SCAN relaxation of the glass in the DFT code, 6 runs (105 atoms): 285 to 646 s each on 16 vCPUs (Intel Xeon).", "levels of the glass in the DFT code, once with HSE06 and twice with dielectric-dependent PBE0, 6 runs (105 atoms): 601 to 1,326 s each on 16 vCPUs (Intel Xeon).", "melt and quench of the insulator on the channel with PET-MAD, 10 runs (278 atoms): 1,133 to 2,535 s each on 16 vCPUs (AMD EPYC).", "r²SCAN relaxation of the stack in the DFT code, 10 runs (374 atoms): 211 to 961 s each on 16 vCPUs (Intel Xeon)."]}